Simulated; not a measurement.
{"formula": "C16H15Cl2NO2S", "space_group": "P-1", "property": "band gap", "method": {"name": "HSE06, without phonons or spin–orbit coupling, but for the values that name the coupling", "program": "dft", "known_error": "In our tests on crystals of molecules or rare-gas atoms, HSE06's gap was 2 to 4.6 eV narrower than our G₀W₀'s and 3.8 narrower than one measured band gap, though 0.3 above one edge of absorption."}, "notes": ["Coordinates of k are in the reciprocal axes of the conventional cell."], "structure": {"cell": {"a": 8.212, "b": 9.001, "c": 10.551, "alpha": 92.44, "beta": 100.12, "gamma": 92.24}, "sites": [["C", "2i", 0.0398, 0.4113, 0.3381], ["C", "2i", 0.1235, 0.6146, 0.6742], ["C", "2i", 0.1333, 0.9209, 0.1875], ["C", "2i", 0.1724, 0.1331, 0.5953], ["C", "2i", 0.2067, 0.2623, 0.6742], ["C", "2i", 0.2538, 0.1506, 0.1055], ["C", "2i", 0.2682, 0.1001, 0.5024], ["C", "2i", 0.2783, 0.0136, 0.1619], ["C", "2i", 0.3379, 0.3598, 0.6603], ["C", "2i", 0.3859, 0.4968, 0.7474], ["C", "2i", 0.3859, 0.2386, 0.081], ["C", "2i", 0.3991, 0.1969, 0.4879], ["C", "2i", 0.4263, 0.9474, 0.8301], ["C", "2i", 0.4335, 0.326, 0.5667], ["C", "2i", 0.4396, 0.9654, 0.1924], ["C", "2i", 0.4541, 0.8109, 0.8853], ["H", "2i", 0.037, 0.9916, 0.2115], ["H", "2i", 0.0708, 0.0572, 0.6066], ["H", "2i", 0.0794, 0.8522, 0.1014], ["H", "2i", 0.1254, 0.3745, 0.4194], ["H", "2i", 0.1315, 0.288, 0.7465], ["H", "2i", 0.1296, 0.1898, 0.0827], ["H", "2i", 0.1694, 0.8454, 0.2647], ["H", "2i", 0.2416, -0.0009, 0.4416], ["H", "2i", 0.3016, 0.985, 0.8063], ["H", "2i", 0.365, 0.3448, 0.0378], ["H", "2i", 0.4562, 0.466, 0.8395], ["H", "2i", 0.4738, 0.1714, 0.4154], ["H", "2i", 0.4664, 0.5717, 0.7038], ["H", "2i", 0.461, 0.8586, 0.2348], ["H", "2i", 0.463, 0.5993, 0.4429], ["O", "2i", 0.1407, 0.7852, 0.8999], ["O", "2i", 0.3343, 0.6077, 0.0153], ["N", "2i", 0.2416, 0.5754, 0.7768], ["S", "2i", 0.2837, 0.6974, 0.9069], ["Cl", "2i", 0.1289, 0.5021, 0.2266], ["Cl", "2i", 0.1956, 0.709, 0.5506]], "relaxed_in": "r²SCAN+rVV10", "starting_structure": "a measured one from the Crystallography Open Database"}, "values": {"band_gap_eV": 4.74, "gap_type": "indirect, but nearly direct", "valence_top_at": "zone-boundary point k = (−0.5, 0.5, 0.5)", "conduction_bottom_at": "zone-boundary point k = (0, 0.5, −0.5)", "least_direct_gap_eV": 4.77, "least_direct_gap_at": "zone-boundary point k = (0, 0.5, −0.5)", "band_gap_with_spin_orbit_eV": 4.74}, "ground_state": {"method": "r²SCAN+rVV10", "program": "dft", "energy_above_hull_meV_per_atom": 267, "band_gap_eV": 3.89, "magnetic_order": "none"}, "notes_on_the_results": {"notes": ["Spin–orbit coupling doesn't change the gap in r²SCAN on this structure, and so is taken not to change HSE06's."]}, "run_times": {"this_property": ["HSE06 single point with band energies (74 atoms, 8 k-points, bands at 5 k-points): 63 s on 32 vCPUs (Intel Xeon).", "r²SCAN single point, 2 runs (74 atoms): 9 s (18 k-points) and 21 s (48 k-points) on 16 vCPUs (AMD EPYC).", "r²SCAN single point with band energies, 2 runs (74 atoms, 18 k-points): 43 s (bands at 83 k-points) and 75 s (bands at 63 k-points) on 16 vCPUs.", "r²SCAN+SOC single point with band energies (74 atoms, 18 k-points, with a search for the band edges over many further k-points): 61 s on 16 vCPUs (Intel Xeon).", "Together these used 89 vCPU-minutes.", "Of these, the runs added for a study of the band edges with spin–orbit coupling (methods run: r²SCAN, r²SCAN+SOC) used 56 vCPU-minutes.", "A calculation may also rest on runs that weren't added for it."]}}